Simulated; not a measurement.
{"series": "exchange with a surface group, as the reaction changes (crystal: InP; face: (001)-2×2; cover of the other sites: H; at a surface P atom)", "what_changes": "the reaction", "about": "These values are gathered from the members' own records, and the series may have further members that aren't given here. A pair of members is compared in the methods that have both. The methods disagree on it if two put it in opposite orders, each by more than any stated margin, and it's otherwise too close to tell if one is within that margin. Signs are counted likewise. A percentage is null where the mean size is within the margin. Agreement between methods doesn't show that they're right.", "quantities": [{"quantity": "the barrier from the lowest earlier minimum on the surface to the saddle, in eV", "methods_and_checks": ["Plane-wave PAW DFT on slabs in the DFT code, with no zero-point terms. A learned potential proposed the structures, r²SCAN+rVV10 converged them, and any other method is a single point on those. This sort of step hasn't been checked against measurements. Where 17 of our saddles' energies from the gas were set against experiments, mostly for small molecules on silicon and metals, r²SCAN+rVV10 was off by 0.38 eV on average (70% of their mean size), and too low in 16. On the same structures the error was 0.30 eV (55%) in rev-vdW-DF2, 0.28 eV (51%) in RPBE. RPBE has no dispersion term, so can put a state that dispersion binds, as it does a large adsorbed molecule, far too high. The methods' agreement is therefore also counted without it."], "members": [{"member": "Al(CH₃)₃(g) + H* → Al(CH₃)₂* + CH₄(g)", "r²SCAN+rVV10": 0.88, "HSE06-D3(BJ)": 0.91, "rev-vdW-DF2": 0.83, "RPBE": 0.7, "ωB97M-V": 1.18}, {"member": "AsH₃(g) + H* → AsH₂* + H₂(g)", "r²SCAN+rVV10": 1.46, "HSE06-D3(BJ)": 1.59, "rev-vdW-DF2": 1.29, "RPBE": 1.38, "ωB97M-V": 2.12}, {"member": "Ga(CH₃)₃(g) + H* → Ga(CH₃)₂* + CH₄(g)", "r²SCAN+rVV10": 0.96, "HSE06-D3(BJ)": 1.01, "rev-vdW-DF2": 0.91, "RPBE": 0.77, "ωB97M-V": 1.27}, {"member": "Ga(C₂H₅)₃(g) + H* → Ga(C₂H₅)₂* + C₂H₆(g)", "note": "Its own record lists a doubt.", "r²SCAN+rVV10": 0.92, "HSE06-D3(BJ)": 0.95, "rev-vdW-DF2": 0.86, "RPBE": 0.65, "ωB97M-V": 1.23}, {"member": "GaCl₃(g) + H* → GaCl₂* + HCl(g)", "note": "Its own record lists a doubt. Its saddle is very loose, or another motion's.", "r²SCAN+rVV10": 1.93, "HSE06-D3(BJ)": 1.89, "rev-vdW-DF2": 1.67, "RPBE": 1.34, "ωB97M-V": 2.05}, {"member": "In(CH₃)₃(g) + H* → In(CH₃)₂* + CH₄(g)", "r²SCAN+rVV10": 0.84, "HSE06-D3(BJ)": 0.9, "rev-vdW-DF2": 0.79, "RPBE": 0.6, "ωB97M-V": 1.17}, {"member": "Mg(C₅H₅)₂(g) + H* → MgC₅H₅* + C₅H₆(g)", "r²SCAN+rVV10": 0.73, "HSE06-D3(BJ)": 0.74, "rev-vdW-DF2": 0.65, "RPBE": 0.62, "ωB97M-V": 1.1}, {"member": "SiH₄(g) + H* → SiH₃* + H₂(g)", "r²SCAN+rVV10": 1.39, "HSE06-D3(BJ)": 1.4, "rev-vdW-DF2": 1.38, "RPBE": 1.24, "ωB97M-V": 1.84}, {"member": "Zn(CH₃)₂(g) + H* → ZnCH₃* + CH₄(g)", "r²SCAN+rVV10": 0.92, "HSE06-D3(BJ)": 0.99, "rev-vdW-DF2": 0.95, "RPBE": 1.03, "ωB97M-V": 1.28}, {"member": "Zn(C₂H₅)₂(g) + H* → ZnC₂H₅* + C₂H₆(g)", "r²SCAN+rVV10": 0.97, "HSE06-D3(BJ)": 1.04, "rev-vdW-DF2": 0.94, "RPBE": 0.85, "ωB97M-V": 1.34}], "agreement": {"margin": 0.03, "all methods but RPBE": {"on_each_member's_sign": {"agree": 10, "disagree": 0}, "on_each_pair's_order": {"agree": 37, "disagree": 3, "too_close_to_tell": 5}}, "all methods": {"on_each_member's_sign": {"agree": 10, "disagree": 0}, "on_each_pair's_order": {"agree": 35, "disagree": 5, "too_close_to_tell": 5}}, "HSE06-D3(BJ) against r²SCAN+rVV10": {"on_each_member's_sign": {"agree": 10, "disagree": 0}, "on_each_pair's_order": {"agree": 41, "disagree": 0, "too_close_to_tell": 4}, "mean_difference": 0.042, "mean_absolute_difference_as_percent_of_the_mean_size": 4.5, "mean_absolute_difference_in_changes_between_members_as_percent_of_their_mean_size": 13.2}, "rev-vdW-DF2 against r²SCAN+rVV10": {"on_each_member's_sign": {"agree": 10, "disagree": 0}, "on_each_pair's_order": {"agree": 39, "disagree": 2, "too_close_to_tell": 4}, "mean_difference": -0.073, "mean_absolute_difference_as_percent_of_the_mean_size": 7.2, "mean_absolute_difference_in_changes_between_members_as_percent_of_their_mean_size": 22.4}, "ωB97M-V against r²SCAN+rVV10": {"on_each_member's_sign": {"agree": 10, "disagree": 0}, "on_each_pair's_order": {"agree": 40, "disagree": 1, "too_close_to_tell": 4}, "mean_difference": 0.358, "mean_absolute_difference_as_percent_of_the_mean_size": 32.5, "mean_absolute_difference_in_changes_between_members_as_percent_of_their_mean_size": 35.9}, "RPBE against r²SCAN+rVV10": {"on_each_member's_sign": {"agree": 10, "disagree": 0}, "on_each_pair's_order": {"agree": 37, "disagree": 4, "too_close_to_tell": 4}, "mean_difference": -0.182, "mean_absolute_difference_as_percent_of_the_mean_size": 18.5, "mean_absolute_difference_in_changes_between_members_as_percent_of_their_mean_size": 47.7}}}, {"quantity": "the largest rise on the whole way from the reactants to the products, any desorption included, in eV", "methods_and_checks": ["Plane-wave PAW DFT on slabs in the DFT code, with no zero-point terms. A learned potential proposed the structures, r²SCAN+rVV10 converged them, and any other method is a single point on those. This sort of step hasn't been checked against measurements. Where 17 of our saddles' energies from the gas were set against experiments, mostly for small molecules on silicon and metals, r²SCAN+rVV10 was off by 0.38 eV on average (70% of their mean size), and too low in 16. On the same structures the error was 0.30 eV (55%) in rev-vdW-DF2, 0.28 eV (51%) in RPBE. RPBE has no dispersion term, so can put a state that dispersion binds, as it does a large adsorbed molecule, far too high. The methods' agreement is therefore also counted without it."], "members": [{"member": "Al(CH₃)₃(g) + H* → Al(CH₃)₂* + CH₄(g)", "r²SCAN+rVV10": 0.88, "HSE06-D3(BJ)": 0.91, "rev-vdW-DF2": 0.83, "RPBE": 0.7, "ωB97M-V": 1.18}, {"member": "AsH₃(g) + H* → AsH₂* + H₂(g)", "r²SCAN+rVV10": 1.46, "HSE06-D3(BJ)": 1.59, "rev-vdW-DF2": 1.29, "RPBE": 1.52, "ωB97M-V": 2.12}, {"member": "Ga(CH₃)₃(g) + H* → Ga(CH₃)₂* + CH₄(g)", "r²SCAN+rVV10": 0.96, "HSE06-D3(BJ)": 1.01, "rev-vdW-DF2": 0.91, "RPBE": 0.77, "ωB97M-V": 1.27}, {"member": "Ga(C₂H₅)₃(g) + H* → Ga(C₂H₅)₂* + C₂H₆(g)", "note": "Its own record lists a doubt.", "r²SCAN+rVV10": 0.92, "HSE06-D3(BJ)": 0.95, "rev-vdW-DF2": 0.86, "RPBE": 0.84, "ωB97M-V": 1.23}, {"member": "GaCl₃(g) + H* → GaCl₂* + HCl(g)", "note": "Its own record lists a doubt.", "r²SCAN+rVV10": 2.2, "HSE06-D3(BJ)": 2.21, "rev-vdW-DF2": 1.93, "RPBE": 1.41, "ωB97M-V": 2.26}, {"member": "In(CH₃)₃(g) + H* → In(CH₃)₂* + CH₄(g)", "r²SCAN+rVV10": 0.84, "HSE06-D3(BJ)": 0.9, "rev-vdW-DF2": 0.79, "RPBE": 0.6, "ωB97M-V": 1.17}, {"member": "Mg(C₅H₅)₂(g) + H* → MgC₅H₅* + C₅H₆(g)", "r²SCAN+rVV10": 1.06, "HSE06-D3(BJ)": 1.07, "rev-vdW-DF2": 0.88, "RPBE": 1.14, "ωB97M-V": 1.18}, {"member": "SiH₄(g) + H* → SiH₃* + H₂(g)", "r²SCAN+rVV10": 1.39, "HSE06-D3(BJ)": 1.4, "rev-vdW-DF2": 1.38, "RPBE": 1.43, "ωB97M-V": 1.84}, {"member": "Zn(CH₃)₂(g) + H* → ZnCH₃* + CH₄(g)", "r²SCAN+rVV10": 0.92, "HSE06-D3(BJ)": 0.99, "rev-vdW-DF2": 0.95, "RPBE": 1.28, "ωB97M-V": 1.28}, {"member": "Zn(C₂H₅)₂(g) + H* → ZnC₂H₅* + C₂H₆(g)", "r²SCAN+rVV10": 0.97, "HSE06-D3(BJ)": 1.04, "rev-vdW-DF2": 0.94, "RPBE": 1.17, "ωB97M-V": 1.34}], "agreement": {"margin": 0.03, "all methods but RPBE": {"on_each_member's_sign": {"agree": 10, "disagree": 0}, "on_each_pair's_order": {"agree": 32, "disagree": 6, "too_close_to_tell": 7}}, "all methods": {"on_each_member's_sign": {"agree": 10, "disagree": 0}, "on_each_pair's_order": {"agree": 29, "disagree": 9, "too_close_to_tell": 7}}, "HSE06-D3(BJ) against r²SCAN+rVV10": {"on_each_member's_sign": {"agree": 10, "disagree": 0}, "on_each_pair's_order": {"agree": 40, "disagree": 0, "too_close_to_tell": 5}, "mean_difference": 0.047, "mean_absolute_difference_as_percent_of_the_mean_size": 4.1, "mean_absolute_difference_in_changes_between_members_as_percent_of_their_mean_size": 10.0}, "rev-vdW-DF2 against r²SCAN+rVV10": {"on_each_member's_sign": {"agree": 10, "disagree": 0}, "on_each_pair's_order": {"agree": 35, "disagree": 4, "too_close_to_tell": 6}, "mean_difference": -0.084, "mean_absolute_difference_as_percent_of_the_mean_size": 7.8, "mean_absolute_difference_in_changes_between_members_as_percent_of_their_mean_size": 24.2}, "ωB97M-V against r²SCAN+rVV10": {"on_each_member's_sign": {"agree": 10, "disagree": 0}, "on_each_pair's_order": {"agree": 35, "disagree": 4, "too_close_to_tell": 6}, "mean_difference": 0.327, "mean_absolute_difference_as_percent_of_the_mean_size": 28.2, "mean_absolute_difference_in_changes_between_members_as_percent_of_their_mean_size": 43.1}, "RPBE against r²SCAN+rVV10": {"on_each_member's_sign": {"agree": 10, "disagree": 0}, "on_each_pair's_order": {"agree": 36, "disagree": 5, "too_close_to_tell": 4}, "mean_difference": -0.074, "mean_absolute_difference_as_percent_of_the_mean_size": 19.1, "mean_absolute_difference_in_changes_between_members_as_percent_of_their_mean_size": 81.9}}}, {"quantity": "the saddle's energy from the gas, in eV", "methods_and_checks": ["Plane-wave PAW DFT on slabs in the DFT code, with no zero-point terms. A learned potential proposed the structures, r²SCAN+rVV10 converged them, and any other method is a single point on those. This sort of step hasn't been checked against measurements. Where 17 of our saddles' energies from the gas were set against experiments, mostly for small molecules on silicon and metals, r²SCAN+rVV10 was off by 0.38 eV on average (70% of their mean size), and too low in 16. On the same structures the error was 0.30 eV (55%) in rev-vdW-DF2, 0.28 eV (51%) in RPBE. RPBE has no dispersion term, so can put a state that dispersion binds, as it does a large adsorbed molecule, far too high. The methods' agreement is therefore also counted without it."], "members": [{"member": "Al(CH₃)₃(g) + H* → Al(CH₃)₂* + CH₄(g)", "r²SCAN+rVV10": -0.23, "HSE06-D3(BJ)": -0.37, "rev-vdW-DF2": -0.14, "RPBE": 0.51, "ωB97M-V": 0.05}, {"member": "AsH₃(g) + H* → AsH₂* + H₂(g)", "r²SCAN+rVV10": 1.11, "HSE06-D3(BJ)": 1.1, "rev-vdW-DF2": 0.99, "RPBE": 1.52, "ωB97M-V": 1.72}, {"member": "Ga(CH₃)₃(g) + H* → Ga(CH₃)₂* + CH₄(g)", "r²SCAN+rVV10": 0.0, "HSE06-D3(BJ)": -0.1, "rev-vdW-DF2": 0.09, "RPBE": 0.78, "ωB97M-V": 0.32}, {"member": "Ga(C₂H₅)₃(g) + H* → Ga(C₂H₅)₂* + C₂H₆(g)", "note": "Its own record lists a doubt.", "r²SCAN+rVV10": -0.35, "HSE06-D3(BJ)": -0.51, "rev-vdW-DF2": -0.25, "RPBE": 0.84, "ωB97M-V": -0.09}, {"member": "GaCl₃(g) + H* → GaCl₂* + HCl(g)", "note": "Its own record lists a doubt. Its saddle is very loose, or another motion's.", "r²SCAN+rVV10": 0.04, "HSE06-D3(BJ)": -0.2, "rev-vdW-DF2": -0.01, "RPBE": 0.56, "ωB97M-V": 0.11}, {"member": "In(CH₃)₃(g) + H* → In(CH₃)₂* + CH₄(g)", "r²SCAN+rVV10": -0.17, "HSE06-D3(BJ)": -0.27, "rev-vdW-DF2": -0.06, "RPBE": 0.61, "ωB97M-V": 0.13}, {"member": "Mg(C₅H₅)₂(g) + H* → MgC₅H₅* + C₅H₆(g)", "r²SCAN+rVV10": -0.18, "HSE06-D3(BJ)": -0.38, "rev-vdW-DF2": -0.14, "RPBE": 1.14, "ωB97M-V": 0.05}, {"member": "SiH₄(g) + H* → SiH₃* + H₂(g)", "r²SCAN+rVV10": 1.1, "HSE06-D3(BJ)": 1.0, "rev-vdW-DF2": 1.12, "RPBE": 1.43, "ωB97M-V": 1.48}, {"member": "Zn(CH₃)₂(g) + H* → ZnCH₃* + CH₄(g)", "r²SCAN+rVV10": 0.28, "HSE06-D3(BJ)": 0.28, "rev-vdW-DF2": 0.49, "RPBE": 1.28, "ωB97M-V": 0.67}, {"member": "Zn(C₂H₅)₂(g) + H* → ZnC₂H₅* + C₂H₆(g)", "r²SCAN+rVV10": 0.18, "HSE06-D3(BJ)": 0.15, "rev-vdW-DF2": 0.33, "RPBE": 1.17, "ωB97M-V": 0.55}], "agreement": {"margin": 0.03, "all methods but RPBE": {"on_each_member's_sign": {"agree": 5, "disagree": 5}, "on_each_pair's_order": {"agree": 40, "disagree": 2, "too_close_to_tell": 3}}, "all methods": {"on_each_member's_sign": {"agree": 4, "disagree": 6}, "on_each_pair's_order": {"agree": 33, "disagree": 10, "too_close_to_tell": 2}}, "HSE06-D3(BJ) against r²SCAN+rVV10": {"on_each_member's_sign": {"agree": 8, "disagree": 1, "too_close_to_tell": 1}, "on_each_pair's_order": {"agree": 41, "disagree": 1, "too_close_to_tell": 3}, "mean_difference": -0.108, "mean_absolute_difference_as_percent_of_the_mean_size": 29.7, "mean_absolute_difference_in_changes_between_members_as_percent_of_their_mean_size": 16.5}, "rev-vdW-DF2 against r²SCAN+rVV10": {"on_each_member's_sign": {"agree": 8, "disagree": 0, "too_close_to_tell": 2}, "on_each_pair's_order": {"agree": 41, "disagree": 1, "too_close_to_tell": 3}, "mean_difference": 0.064, "mean_absolute_difference_as_percent_of_the_mean_size": 26.9, "mean_absolute_difference_in_changes_between_members_as_percent_of_their_mean_size": 19.3}, "ωB97M-V against r²SCAN+rVV10": {"on_each_member's_sign": {"agree": 6, "disagree": 3, "too_close_to_tell": 1}, "on_each_pair's_order": {"agree": 40, "disagree": 1, "too_close_to_tell": 4}, "mean_difference": 0.321, "mean_absolute_difference_as_percent_of_the_mean_size": 88.2, "mean_absolute_difference_in_changes_between_members_as_percent_of_their_mean_size": 26.6}, "RPBE against r²SCAN+rVV10": {"on_each_member's_sign": {"agree": 5, "disagree": 4, "too_close_to_tell": 1}, "on_each_pair's_order": {"agree": 34, "disagree": 8, "too_close_to_tell": 3}, "mean_difference": 0.806, "mean_absolute_difference_as_percent_of_the_mean_size": 221.4, "mean_absolute_difference_in_changes_between_members_as_percent_of_their_mean_size": 67.8}}}, {"quantity": "the adsorption energy, in eV", "methods_and_checks": ["Plane-wave PAW DFT on slabs in the DFT code, with no zero-point terms. A learned potential proposed the structures, r²SCAN+rVV10 converged them, and any other method is a single point on those. This sort of step hasn't been checked against measurements. Where 17 of our saddles' energies from the gas were set against experiments, mostly for small molecules on silicon and metals, r²SCAN+rVV10 was off by 0.38 eV on average (70% of their mean size), and too low in 16. On the same structures the error was 0.30 eV (55%) in rev-vdW-DF2, 0.28 eV (51%) in RPBE. RPBE has no dispersion term, so can put a state that dispersion binds, as it does a large adsorbed molecule, far too high. The methods' agreement is therefore also counted without it."], "members": [{"member": "Al(CH₃)₃(g) + H* → Al(CH₃)₂* + CH₄(g)", "r²SCAN+rVV10": -1.11, "HSE06-D3(BJ)": -1.28, "rev-vdW-DF2": -0.97, "RPBE": -0.19, "ωB97M-V": -1.13}, {"member": "AsH₃(g) + H* → AsH₂* + H₂(g)", "r²SCAN+rVV10": -0.35, "HSE06-D3(BJ)": -0.49, "rev-vdW-DF2": -0.3, "RPBE": 0.14, "ωB97M-V": -0.41}, {"member": "Ga(CH₃)₃(g) + H* → Ga(CH₃)₂* + CH₄(g)", "r²SCAN+rVV10": -0.96, "HSE06-D3(BJ)": -1.1, "rev-vdW-DF2": -0.81, "RPBE": 0.01, "ωB97M-V": -0.96}, {"member": "Ga(C₂H₅)₃(g) + H* → Ga(C₂H₅)₂* + C₂H₆(g)", "note": "Its own record lists a doubt.", "r²SCAN+rVV10": -1.27, "HSE06-D3(BJ)": -1.46, "rev-vdW-DF2": -1.11, "RPBE": 0.19, "ωB97M-V": -1.32}, {"member": "GaCl₃(g) + H* → GaCl₂* + HCl(g)", "note": "Its own record lists a doubt.", "r²SCAN+rVV10": -1.9, "HSE06-D3(BJ)": -2.09, "rev-vdW-DF2": -1.68, "RPBE": -0.77, "ωB97M-V": -1.93}, {"member": "In(CH₃)₃(g) + H* → In(CH₃)₂* + CH₄(g)", "r²SCAN+rVV10": -1.01, "HSE06-D3(BJ)": -1.16, "rev-vdW-DF2": -0.85, "RPBE": 0.0, "ωB97M-V": -1.03}, {"member": "Mg(C₅H₅)₂(g) + H* → MgC₅H₅* + C₅H₆(g)", "r²SCAN+rVV10": -0.91, "HSE06-D3(BJ)": -1.12, "rev-vdW-DF2": -0.79, "RPBE": 0.52, "ωB97M-V": -1.05}, {"member": "SiH₄(g) + H* → SiH₃* + H₂(g)", "r²SCAN+rVV10": -0.29, "HSE06-D3(BJ)": -0.4, "rev-vdW-DF2": -0.26, "RPBE": 0.19, "ωB97M-V": -0.36}, {"member": "Zn(CH₃)₂(g) + H* → ZnCH₃* + CH₄(g)", "r²SCAN+rVV10": -0.64, "HSE06-D3(BJ)": -0.71, "rev-vdW-DF2": -0.46, "RPBE": 0.25, "ωB97M-V": -0.61}, {"member": "Zn(C₂H₅)₂(g) + H* → ZnC₂H₅* + C₂H₆(g)", "r²SCAN+rVV10": -0.8, "HSE06-D3(BJ)": -0.89, "rev-vdW-DF2": -0.62, "RPBE": 0.31, "ωB97M-V": -0.79}], "agreement": {"margin": 0.03, "all methods but RPBE": {"on_each_member's_sign": {"agree": 10, "disagree": 0}, "on_each_pair's_order": {"agree": 43, "disagree": 1, "too_close_to_tell": 1}}, "all methods": {"on_each_member's_sign": {"agree": 2, "disagree": 6, "too_close_to_tell": 2}, "on_each_pair's_order": {"agree": 28, "disagree": 14, "too_close_to_tell": 3}}, "HSE06-D3(BJ) against r²SCAN+rVV10": {"on_each_member's_sign": {"agree": 10, "disagree": 0}, "on_each_pair's_order": {"agree": 44, "disagree": 0, "too_close_to_tell": 1}, "mean_difference": -0.146, "mean_absolute_difference_as_percent_of_the_mean_size": 15.8, "mean_absolute_difference_in_changes_between_members_as_percent_of_their_mean_size": 10.3}, "rev-vdW-DF2 against r²SCAN+rVV10": {"on_each_member's_sign": {"agree": 10, "disagree": 0}, "on_each_pair's_order": {"agree": 44, "disagree": 0, "too_close_to_tell": 1}, "mean_difference": 0.139, "mean_absolute_difference_as_percent_of_the_mean_size": 15.0, "mean_absolute_difference_in_changes_between_members_as_percent_of_their_mean_size": 12.5}, "ωB97M-V against r²SCAN+rVV10": {"on_each_member's_sign": {"agree": 10, "disagree": 0}, "on_each_pair's_order": {"agree": 43, "disagree": 1, "too_close_to_tell": 1}, "mean_difference": -0.035, "mean_absolute_difference_as_percent_of_the_mean_size": 4.7, "mean_absolute_difference_in_changes_between_members_as_percent_of_their_mean_size": 10.4}, "RPBE against r²SCAN+rVV10": {"on_each_member's_sign": {"agree": 2, "disagree": 6, "too_close_to_tell": 2}, "on_each_pair's_order": {"agree": 30, "disagree": 13, "too_close_to_tell": 2}, "mean_difference": 0.989, "mean_absolute_difference_as_percent_of_the_mean_size": 107.0, "mean_absolute_difference_in_changes_between_members_as_percent_of_their_mean_size": 71.8}}}, {"quantity": "the reaction energy, in eV", "methods_and_checks": ["Plane-wave PAW DFT on slabs in the DFT code, with no zero-point terms. A learned potential proposed the structures, r²SCAN+rVV10 converged them, and any other method is a single point on those. This sort of step hasn't been checked against measurements. Where 17 of our saddles' energies from the gas were set against experiments, mostly for small molecules on silicon and metals, r²SCAN+rVV10 was off by 0.38 eV on average (70% of their mean size), and too low in 16. On the same structures the error was 0.30 eV (55%) in rev-vdW-DF2, 0.28 eV (51%) in RPBE. RPBE has no dispersion term, so can put a state that dispersion binds, as it does a large adsorbed molecule, far too high. The methods' agreement is therefore also counted without it."], "members": [{"member": "Al(CH₃)₃(g) + H* → Al(CH₃)₂* + CH₄(g)", "r²SCAN+rVV10": -1.52, "HSE06-D3(BJ)": -1.66, "rev-vdW-DF2": -1.41, "RPBE": -1.08, "ωB97M-V": -1.42}, {"member": "AsH₃(g) + H* → AsH₂* + H₂(g)", "r²SCAN+rVV10": -0.28, "HSE06-D3(BJ)": -0.36, "rev-vdW-DF2": -0.32, "RPBE": -0.05, "ωB97M-V": -0.21}, {"member": "Ga(CH₃)₃(g) + H* → Ga(CH₃)₂* + CH₄(g)", "r²SCAN+rVV10": -1.43, "HSE06-D3(BJ)": -1.55, "rev-vdW-DF2": -1.33, "RPBE": -0.94, "ωB97M-V": -1.3}, {"member": "Ga(C₂H₅)₃(g) + H* → Ga(C₂H₅)₂* + C₂H₆(g)", "note": "Its own record lists a doubt.", "r²SCAN+rVV10": -1.64, "HSE06-D3(BJ)": -1.79, "rev-vdW-DF2": -1.53, "RPBE": -1.03, "ωB97M-V": -1.53}, {"member": "GaCl₃(g) + H* → GaCl₂* + HCl(g)", "note": "Its own record lists a doubt.", "r²SCAN+rVV10": -0.11, "HSE06-D3(BJ)": -0.26, "rev-vdW-DF2": -0.13, "RPBE": 0.36, "ωB97M-V": 0.03}, {"member": "In(CH₃)₃(g) + H* → In(CH₃)₂* + CH₄(g)", "note": "In RPBE another of its products lies lower.", "r²SCAN+rVV10": -1.75, "HSE06-D3(BJ)": -1.84, "rev-vdW-DF2": -1.63, "RPBE": -1.08, "ωB97M-V": -1.59}, {"member": "Mg(C₅H₅)₂(g) + H* → MgC₅H₅* + C₅H₆(g)", "r²SCAN+rVV10": 0.15, "HSE06-D3(BJ)": -0.05, "rev-vdW-DF2": 0.09, "RPBE": 0.16, "ωB97M-V": 0.13}, {"member": "SiH₄(g) + H* → SiH₃* + H₂(g)", "r²SCAN+rVV10": -0.33, "HSE06-D3(BJ)": -0.41, "rev-vdW-DF2": -0.35, "RPBE": -0.11, "ωB97M-V": -0.27}, {"member": "Zn(CH₃)₂(g) + H* → ZnCH₃* + CH₄(g)", "r²SCAN+rVV10": -1.18, "HSE06-D3(BJ)": -1.26, "rev-vdW-DF2": -1.08, "RPBE": -0.95, "ωB97M-V": -1.08}, {"member": "Zn(C₂H₅)₂(g) + H* → ZnC₂H₅* + C₂H₆(g)", "r²SCAN+rVV10": -1.36, "HSE06-D3(BJ)": -1.46, "rev-vdW-DF2": -1.25, "RPBE": -1.06, "ωB97M-V": -1.27}], "agreement": {"margin": 0.03, "all methods but RPBE": {"on_each_member's_sign": {"agree": 8, "disagree": 1, "too_close_to_tell": 1}, "on_each_pair's_order": {"agree": 43, "disagree": 0, "too_close_to_tell": 2}}, "all methods": {"on_each_member's_sign": {"agree": 8, "disagree": 2}, "on_each_pair's_order": {"agree": 36, "disagree": 3, "too_close_to_tell": 6}}, "HSE06-D3(BJ) against r²SCAN+rVV10": {"on_each_member's_sign": {"agree": 9, "disagree": 1}, "on_each_pair's_order": {"agree": 45, "disagree": 0}, "mean_difference": -0.119, "mean_absolute_difference_as_percent_of_the_mean_size": 12.2, "mean_absolute_difference_in_changes_between_members_as_percent_of_their_mean_size": 5.6}, "rev-vdW-DF2 against r²SCAN+rVV10": {"on_each_member's_sign": {"agree": 10, "disagree": 0}, "on_each_pair's_order": {"agree": 44, "disagree": 0, "too_close_to_tell": 1}, "mean_difference": 0.051, "mean_absolute_difference_as_percent_of_the_mean_size": 8.1, "mean_absolute_difference_in_changes_between_members_as_percent_of_their_mean_size": 9.9}, "ωB97M-V against r²SCAN+rVV10": {"on_each_member's_sign": {"agree": 9, "disagree": 0, "too_close_to_tell": 1}, "on_each_pair's_order": {"agree": 44, "disagree": 0, "too_close_to_tell": 1}, "mean_difference": 0.094, "mean_absolute_difference_as_percent_of_the_mean_size": 10.1, "mean_absolute_difference_in_changes_between_members_as_percent_of_their_mean_size": 6.8}, "RPBE against r²SCAN+rVV10": {"on_each_member's_sign": {"agree": 9, "disagree": 1}, "on_each_pair's_order": {"agree": 37, "disagree": 3, "too_close_to_tell": 5}, "mean_difference": 0.367, "mean_absolute_difference_as_percent_of_the_mean_size": 37.6, "mean_absolute_difference_in_changes_between_members_as_percent_of_their_mean_size": 28.9}}}]}